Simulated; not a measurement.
{"formula": "BaRh2Zn3", "space_group": "P6/mmm", "property": "relaxed structure and formation energy", "method": {"name": "r²SCAN", "program": "dft", "known_error": "On alloys and other crystals with few anions or none in our tests, it missed measured formation enthalpies by 0.05 eV per atom and volumes by 1.5% on average. Its competing phases and elements may have used any of our builds. Put on one zero, their energies agreed within 0.13 meV per atom in nine of ten, but about one magnetic run in fifty ended in another state."}, "notes": ["A learned potential took the relaxation's first steps, and DFT finished it. No distortion of lower symmetry was looked for, except any that an order of spins or orbitals brings, so the crystal may be unstable against one.", "The hull is built from a list of measured and predicted phases of these elements, in the same method. Most of those were relaxed by a learned potential and then loosely by DFT, which in a few left the potential's cell as it was.", "In our tests the cohesive energies of 22 transition metals missed by 0.4 eV per atom on average, and a compound carries its elements' errors in proportion.", "The states at the Fermi level are averaged over about 0.1 eV.", "The formation energy is relative to bcc Ba, fcc Rh and hcp Zn."], "structure": {"cell": {"a": 5.842, "c": 3.83}, "sites": [["Ba", "1a", 0, 0, 0], ["Rh", "2c", "1/3", "2/3", 0], ["Zn", "3g", 0.5, 0, 0.5]], "relaxed_in": "r²SCAN", "before_relaxation": {"source": "a calculated one from the Open Quantum Materials Database", "space_group": "P6/mmm", "cell": {"a": 5.85, "c": 3.924}, "sites": [["Ba", "1a", 0, 0, 0], ["Rh", "2c", "1/3", "2/3", 0], ["Zn", "3g", 0.5, 0, 0.5]]}}, "values": {"formation_energy_eV_per_atom": -0.392, "energy_above_hull_meV_per_atom": 40, "cohesive_energy_eV_per_atom": 3.28, "band_gap_eV": 0.0, "states_at_fermi_level_per_eV_per_atom": 0.25, "unenhanced_sommerfeld_coefficient_mJ_per_K2_per_mol_of_atoms": 0.59, "density_g_per_cm3": 7.91, "volume_Å3_per_atom": 18.87, "magnetic_order": "none", "dimensions_of_bonding": 3, "is_polar": false, "nearest_neighbours_Å": {"Rh–Zn": 2.55, "Ba–Rh": 3.37}, "neighbours": {"Ba": "6 Rh at 3.37 Å, 12 Zn at 3.49 Å and 2 Ba at 3.83 Å", "Rh": "6 Zn at 2.55 Å, 3 Ba at 3.37 Å and 3 Rh at 3.37 Å", "Zn": "4 Rh at 2.55 Å, 4 Zn at 2.92 Å and 4 Ba at 3.49 Å"}, "lowest_mixture_of_other_formulas": [{"formula": "Ba3Rh4Zn4", "space_group": "I-43m", "share_of_atoms": 0.386, "formation_energy_eV_per_atom": -0.416, "structure_is_from": "OQMD"}, {"formula": "Rh3Zn4", "space_group": "R-3", "share_of_atoms": 0.307, "formation_energy_eV_per_atom": -0.451, "structure_is_from": "Alexandria"}, {"formula": "BaRhZn3", "space_group": "Imma", "share_of_atoms": 0.307, "formation_energy_eV_per_atom": -0.397, "structure_is_from": "OQMD"}], "energy_above_that_mixture_meV_per_atom": 29}, "notes_on_the_results": {"notes": ["The crystal lies 40 meV per atom above another structure of this formula, one from OQMD in space group Cmcm. That structure has a formation energy of −0.432 eV per atom and 19.3 Å³ per atom, and is listed with 12 atoms in its primitive cell. On its own mesh of k-points, that structure's gap is zero in r²SCAN.", "No lower state came from starting with parallel spins.", "It has no gap, as the valence and conduction bands overlap, by at least 0.67 eV."]}, "run_times": {"relaxation_and_ground_state": ["The learned potential PET-MAD, first guess at the structure, which DFT may not use (6 atoms): 9 s on 4 vCPUs (AMD EPYC).", "r²SCAN single point, 5 runs (6 atoms): from 5 s (324 k-points, light settings) to 23 s (1,053 k-points) on 4 vCPUs, summing to 53 s.", "r²SCAN relaxation (6 atoms, 490 k-points, 4 steps): 11 s on 4 vCPUs (AMD EPYC).", "r²SCAN relaxation (6 atoms, 1,053 k-points, 5 steps): 27 s on 16 vCPUs (Intel Xeon).", "r²SCAN single point with band energies, 3 runs (6 atoms, 490 k-points): from 10 s (bands at 30 k-points) to 14 s (bands at 168 k-points) on 4 vCPUs (Intel Xeon), summing to 35 s.", "r²SCAN single point with band energies (6 atoms, 490 k-points, bands at 522 k-points): 7 s on 16 vCPUs (AMD EPYC).", "Together these used 16 vCPU-minutes."]}}